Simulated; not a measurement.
{"formula": "PbPtO2", "space_group": "Imma", "property": "elastic stiffness", "method": {"name": "r²SCAN, from the stresses under strains of about 1% with the atoms relaxed, at 0 K", "program": "dft", "known_error": "In our tests of r²SCAN on semiconductors and insulators without moments, the bulk modulus was typically 6% from the measured one (167 crystals), and the shear modulus 4%, mostly too high (57). The strained cells have tetrahedra with Blöchl's correction."}, "notes": ["The constants are the independent ones, in Voigt's notation, with x along a and y in the plane of a and b.", "The first three moduli are a polycrystal's, as Hill's means of Reuss's and Voigt's bounds, and they give the sound speeds and the Debye temperature. The hydrostatic bulk modulus is a single crystal's, in the limit of zero pressure. The minimum conductivity is Cahill's estimate of what vibrations alone would carry in the same solid fully disordered, at high temperature, and isn't the crystal's.", "An elastically stable crystal can still have unstable vibrations.", "The values leave out spin–orbit coupling.", "The remaining notes are on the crystal's structure and ground state.", "The ground state's two gaps alone don't show whether spin–orbit coupling has inverted the bands.", "With spin–orbit coupling a gap in r²SCAN is usually too narrow, unless the bands are inverted, so it needn't be nearer the real one than the gap without."], "caution": "Some of these results are doubtful; see the notes after them.", "values": {"bulk_modulus_GPa": 104, "shear_modulus_GPa": 22.8, "young_modulus_GPa": 63.7, "poisson_ratio": 0.4, "elastically_stable": true, "elastic_constants_GPa": {"C11": 224, "C12": 85.7, "C13": 88.2, "C22": 152, "C23": 85.9, "C33": 100, "C44": 32.9, "C55": 61.0, "C66": 3.3}, "density_g_per_cm3": 11.7, "hydrostatic_bulk_modulus_GPa": 97.1, "bulk_modulus_bounds_GPa": [97.1, 111], "shear_modulus_bounds_GPa": [11.7, 33.9], "universal_anisotropy_index": 9.6, "bulk_over_shear_modulus": 4.56, "young_moduli_along_x_y_z_GPa": [145, 77.6, 42.8], "linear_compressibilities_along_x_y_z_per_TPa": [0.71, 1.75, 7.84], "longitudinal_sound_speed_km_per_s": 3.39, "transverse_sound_speed_km_per_s": 1.4, "mean_sound_speed_km_per_s": 1.58, "debye_temperature_K": 189, "minimum_lattice_thermal_conductivity_W_per_m_K": 0.56}, "structure": {"cell": {"a": 5.424, "b": 9.566, "c": 4.753}, "sites": [["Pb", "4e", 0, 0.25, 0.4733], ["Pt", "4a", 0, 0, 0], ["O", "8g", 0.25, 0.5995, 0.25]], "relaxed_in": "r²SCAN", "starting_structure": "a calculated one from the Alexandria database"}, "ground_state": {"method": "r²SCAN", "program": "dft", "energy_above_hull_meV_per_atom": 10, "magnetic_order": "none"}, "notes_on_the_results": {"notes": ["The crystal is so anisotropic that its polycrystal's shear modulus, and what follows from that, is only a rough guide.", "The remaining notes are on the crystal's structure and ground state.", "In r²SCAN, a gap as narrow as this crystal's is often half the real one, or less."]}, "run_times": {"this_property": ["r²SCAN relaxation in a fixed cell for the elastic constants, 6 runs (8 atoms, 14×14×14 k-mesh, 4 steps): 17 to 51 s each on 16 vCPUs, summing to 3.7 min."]}}